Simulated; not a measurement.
{"formula": "CrTiN", "space_group": "P4/nmm", "property": "plasma frequency and Fermi velocity", "method": {"name": "r²SCAN", "program": "The DFT code and BoltzTraP2 26.3.1", "known_error": "In our tests on 28 metals, its plasma frequencies missed the measured ones by 13% in the median and were mostly too high, most of all in the magnets Fe and FeSn, at 1.7 and 2.6 times the measured."}, "notes": ["BoltzTraP2 interpolated the bands from 429 irreducible k-points. The sums over the Fermi surface are at 300 K, without spin–orbit coupling. The plasma frequency is Drude's, unscreened. All electrons are taken to have one mean free path λ, which isn't calculated. Correlations that make electrons heavier are left out.", "These are the figures of the magnetic order that is given, and can change much with that order.", "The remaining notes are on the crystal's structure and ground state.", "r²SCAN can give a metal moments that are too large, or that the real one lacks, and can choose the wrong order.", "r²SCAN puts the magnetic metals Cr, Fe and Co too low in energy beside many of their compounds, so this crystal's energy above the hull may be too high."], "structure": {"origin_choice": 2, "cell": {"a": 2.991, "c": 7.201}, "sites": [["Cr", "2c", 0.25, 0.25, 0.0856], ["Ti", "2c", 0.25, 0.25, 0.6436], ["N", "2c", 0.25, 0.25, 0.3581]], "relaxed_in": "r²SCAN", "starting_structure": "a calculated one from the Alexandria database"}, "values": {"plasma_frequency_eV": 4.25, "rms_fermi_velocity_1e5_m_per_s": 5.63, "resistivity_times_mean_free_path_1e-16_ohm_m2": 16.2, "lowest_plasma_frequency_eV": 0.81, "highest_plasma_frequency_eV": 5.17, "resistivity_times_mean_free_path_along_best_axis_1e-16_ohm_m2": 10.9, "resistivity_times_mean_free_path_along_worst_axis_1e-16_ohm_m2": 398}, "ground_state": {"method": "r²SCAN", "program": "dft", "energy_above_hull_meV_per_atom": 58, "magnetic_order": "antiferromagnetic"}, "notes_on_the_results": {"notes": ["The plasma frequency is 5.17 eV in the ab plane and 0.81 along c, with a root mean square of 4.25. On their own k-mesh, these sums have 0.23 states per eV and atom at the Fermi level.", "The resistivity times λ is 10.9 × 10⁻¹⁶ Ω m² in the ab plane and 398 along c, with a harmonic mean of 16.2."]}, "run_times": {"this_property": ["r²SCAN single point with band energies, 5 runs (12 atoms, 676 k-points, spin-polarised): from 17 s (bands at 77 k-points) to 27 s (bands at 320 k-points) on 16 vCPUs (AMD EPYC), summing to 1.9 min.", "BoltzTraP2, band interpolation and Boltzmann transport, 3 runs (12 atoms, 12 bands): from 6 s (77 irreducible k-points) to 7 s (429 irreducible k-points) on 4 vCPUs (Intel Xeon), summing to 19 s.", "Together these used 31 vCPU-minutes."]}}